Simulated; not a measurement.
{"formula": "Ba3YTe4", "space_group": "P2/c", "property": "Bader charges", "method": {"name": "r²SCAN+rVV10, with Bader's analysis of the density", "program": "our DFT code", "known_error": "In our tests on over 100 crystals, our DFT code's and VASP's mean charges of an element differed by 0.01 e in the median, and by about 0.3 e at most, in perchlorates, where our DFT code's match a calculation with all the electrons."}, "notes": ["A Bader charge is not an oxidation state: in a salt it's usually smaller, and in an alloy it also counts how the atoms share the space.", "Our own script averages the atoms' charges, and gives any maximum of the density on a bond between two like atoms of a non-metal or metalloid to those atoms.", "Electrons between the atoms, as in an electride, count as an atom's unless the density has a maximum there.", "The values leave out spin–orbit coupling."], "values": {"mean_charges_e": {"Ba": 1.33, "Y": 1.82, "Te": -1.45}, "mean_basin_volumes_Å3": {"Ba": 29.4, "Y": 18.2, "Te": 50.8}}, "structure": {"cell": {"a": 8.346, "b": 9.587, "c": 8.215, "beta": 109.61}, "sites": [["Ba", "2e", 0, 0.123, 0.25], ["Ba", "2e", 0, 0.625, 0.25], ["Ba", "2f", 0.5, 0.3748, 0.25], ["Y", "2f", 0.5, 0.8782, 0.25], ["Te", "4g", 0.2643, 0.3572, 0.5169], ["Te", "4g", 0.2777, 0.1118, 0.9984]], "relaxed_in": "r²SCAN+rVV10", "starting_structure": "a calculated one from the Alexandria database"}, "ground_state": {"method": "r²SCAN+rVV10", "program": "our DFT code", "energy_above_hull_meV_per_atom": 47, "magnetic_order": "none"}, "run_times": {"this_property": ["Our DFT code, r²SCAN+rVV10 single point with Bader charges (16 atoms, 144 k-points): 42 s on 16 vCPUs (Intel Xeon)."]}}